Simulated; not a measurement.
{"formula": "KSbSe2", "space_group": "P-1", "property": "an insulator's quasiparticle gap, as photoemission measures it", "method": {"name": "G₀W₀, starting from the crystal as relaxed in r²SCAN+rVV10", "program": "dft", "settings": {"start": "PBE"}, "as_run": ["G₀W₀ from PBE, by the DFT code, on the structure that r²SCAN+rVV10 relaxed in the DFT code, with the screening's full dependence on frequency and without spin–orbit coupling or phonons."], "by_quantity": ["band gap, least direct gap: G₀W₀ from PBE"], "in_general": "One step of many-body perturbation theory corrects a starting functional's band edges for screened exchange and correlation. Excitons, phonons and spin–orbit coupling, which usually lower absorption edges, are left out. Started from r²SCAN it averaged 0.1 eV above 24 simple solids' measured gaps, and started from HSE06 0.3, scattering by 0.2. From r²SCAN, shallow filled d levels left gaps too narrow, by 1.4 eV in CuCl and 0.5 in ZnO, probably partly because our basis is incomplete. The DFT code calculates the quasiparticle levels. Our own scripts extrapolate them in plane waves and k-points, interpolate the corrections onto the crystal's denser bands, and for heavy atoms may estimate spin–orbit coupling from its effect in r²SCAN.", "caveats": ["One step of GW depends on its start. From PBE it usually leaves gaps too narrow, most with shallow filled d levels, or where it more than doubles PBE's gap."]}, "notes": ["G₀W₀ from PBE, by the DFT code, on the structure that r²SCAN+rVV10 relaxed in the DFT code, with the screening's full dependence on frequency and without spin–orbit coupling or phonons."], "caution": "Some of these results are doubtful; see the notes after them.", "structure": {"cell": {"a": 6.435, "b": 6.435, "c": 12.427, "alpha": 99.34, "beta": 99.13, "gamma": 103.32}, "sites": [["K", "2i", 0.063, 0.3236, 0.1538], ["K", "2i", 0.4125, 0.7244, 0.5868], ["Sb", "2i", 0.0772, 0.1989, 0.65], ["Sb", "2i", 0.4897, 0.7742, 0.087], ["Se", "2i", 0.0681, 0.216, 0.4066], ["Se", "2i", 0.1009, 0.2142, 0.8796], ["Se", "2i", 0.4757, 0.8155, 0.8628], ["Se", "2i", 0.493, 0.2524, 0.6753]], "relaxed_in": "r²SCAN+rVV10", "starting_structure": "a measured one from the Crystallography Open Database"}, "values": {"band_gap_by_G₀W₀_from_PBE_in_eV": 2.29, "least_direct_gap_by_G₀W₀_from_PBE_in_eV": 2.33, "excess_of_the_least_direct_gap_over_the_band_gap_by_G₀W₀_from_PBE_in_eV": 0.04}, "notes_on_the_results": {"notes": ["Band gap by G₀W₀: 2.29 eV, indirect, from the zone-boundary point k = (0.5, −0.5, 0) to a point near k = (−0.48, 0.2, 0.29). The least direct gap is 2.33 eV, at the zone-boundary point k = (0.5, −0.5, 0). Other k-points, in another valley or along a flat band, lie so near an edge in energy that whether the gap is direct is too close to tell. Taken at face value, the valence band is 0.01 eV lower at the zone-boundary point k = (0, 0.5, 0) than at the zone-boundary point k = (0.5, −0.5, 0), and the conduction band is 0.04 eV higher at the zone-boundary point k = (0.5, −0.5, 0) than at a point near k = (−0.48, 0.2, 0.29). In r²SCAN+rVV10 the valence-band top is at the zone-boundary point k = (0, 0.5, 0), where G₀W₀'s band is too near its own top to tell which is higher. Here k is in the reciprocal axes of the conventional cell.", "In PBE, G₀W₀'s two edge states lie 1.44 eV apart. With bare exact exchange in place of PBE's exchange and correlation they would lie 6.8 eV apart, so screening takes back 4.5 eV. The quasiparticles' weights Z are 0.74 at the top and 0.77 at the bottom.", "Convergence: 16 k-points, with the screening and the empty bands cut off at 100 eV, give an unconverged 2.17 eV. Extrapolating the mesh, from 4 and 16 points, changes that by −0.02 eV. Extrapolating the basis, by runs with harder PAW files and cutoffs of up to 260 eV on a coarser mesh, and by a remainder that is fitted to higher cutoffs in small cells, changes it by +0.13 eV. An edge lies between the mesh's points, where the correction is interpolated. The numerical error is about ±0.07 eV, mostly from the basis.", "Spin–orbit coupling narrows r²SCAN's gap by 0.04 eV."], "on_the_method": {"caveats": ["An edge lies between the mesh's points, where the correction is interpolated. The numerical error is about ±0.07 eV, mostly from the basis."], "uncertainty_of_the_calculation": {"band gap": "0.07 eV"}}}, "run_times": {"this_calculation": ["G₀W₀@PBE quasiparticle energies with their ground state, 3 runs (16 atoms): from 2.0 min (2 k-points, 1,210 bands, 100 eV screening cutoff) to 3.7 min (4 k-points, 1,210 bands, 100 eV screening cutoff) on 4 vCPUs (AMD EPYC), summing to 9.0 min.", "G₀W₀@PBE quasiparticle energies with their ground state, 2 runs (16 atoms): 11 min (2 k-points, 4,729 bands, 260 eV screening cutoff) and 23 min (16 k-points, 1,210 bands, 100 eV screening cutoff) on 60 vCPUs (AMD EPYC).", "G₀W₀@PBE quasiparticle energies with their ground state (16 atoms, 2 k-points, 2,452 bands, 165 eV screening cutoff): 3.9 min on 16 vCPUs (AMD EPYC).", "r²SCAN+rVV10 single point with band energies (16 atoms, 24 k-points, bands at 6 k-points): 15 s on 4 vCPUs (Intel Xeon 6975P-C).", "r²SCAN single point, 2 runs (16 atoms): 10 s (24 k-points) and 1.7 min (100 k-points) on 4 vCPUs (Intel Xeon).", "r²SCAN single point with band energies, 2 runs (16 atoms, 24 k-points): 18 s (bands at 90 k-points) and 21 s (bands at 108 k-points) on 16 vCPUs (Intel Xeon).", "r²SCAN single point with band energies, 2 runs (16 atoms, 24 k-points): 19 s (bands at 4 k-points) and 48 s (bands at 45 k-points) on 4 vCPUs (Intel Xeon Platinum 8488C).", "r²SCAN+SOC single point with band energies (16 atoms, 24 k-points, with a search for the band edges over many further k-points): 4.0 min on 16 vCPUs (Intel Xeon).", "Together these used 37 vCPU-hours."]}}